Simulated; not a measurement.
{"formula": "NH4CsF2", "space_group": "Pnma", "property": "point defect", "of": {"defect": "S on N's site"}, "method": {"name": "HSE06 supercell at one k-point, with the atoms held where r²SCAN left them after a search in PBEsol, and corrected for its size", "program": "VASP 6.6.1, with our DFT code for the band gap and the permittivities, and pydefect 0.10.1 for the correction"}, "notes": ["Charges from +1 to −1 were calculated, in a supercell of 128 atoms whose images lie 11.0 Å apart. There, at one mean-value k-point, away from Γ, VASP relaxed 13 defect structures with PBEsol, and then, with r²SCAN, the best at each charge that the defect held. A relaxation stops, often at its first step in the second functional, once it is predicted to gain under 4 meV more in the first or 8 meV in the second, and that gain is counted. One that runs out of steps may have up to 50 meV left. The size correction (after Kumagai and Oba) uses a static permittivity of 6.5 to 9.2 by axis.", "Only the nearest neighbours are listed, so longer bonds may be left out.", "The remaining notes are on the crystal's structure and ground state.", "The gap in r²SCAN is typically 20 to 30% too narrow, by our tests."], "caution": "Some of these results are doubtful; see the notes after them.", "structure": {"cell": {"a": 7.189, "b": 4.139, "c": 13.622}, "sites": [["Cs", "4c", 0.1084, 0.25, 0.1444], ["N", "4c", 0.3574, 0.25, 0.8934], ["H", "4c", 0.2658, 0.25, 0.8331], ["H", "4c", 0.4895, 0.25, 0.8639], ["H", "8d", 0.1698, 0.545, 0.4361], ["F", "4c", 0.1365, 0.25, 0.7398], ["F", "4c", 0.2593, 0.25, 0.4984]], "relaxed_in": "r²SCAN", "starting_structure": "a calculated one from the Materials Project"}, "values": {"host_band_gap_eV": 7.72, "stable_charges": [1, -1], "transition_levels": [{"charges": "+1/-1", "above_valence_band_eV": 5.02, "below_conduction_band_eV": 2.7}]}, "ground_state": {"method": "r²SCAN", "program": "our DFT code", "energy_above_hull_meV_per_atom": 0, "magnetic_order": "none"}, "notes_on_the_results": {"notes": ["VASP then ran HSE06 on three of the defect's structures and on the perfect cell, with the atoms held. Those are the states that were stable in r²SCAN or might become so, and the hybrid hasn't tested any other charge. The valence-band top is the perfect cell's highest level, moved by r²SCAN's step from its k-point to the true top, and the gap of 7.7 eV is HSE06's by our DFT code.", "As the Fermi level rises through the gap, the defect's charge goes from +1 to −1. (+1/−1) lies 5.02 eV above the valence-band top and 2.70 eV below the conduction-band bottom. It takes more than one electron at once (negative U), and there the charge 0 lies 1.72 eV higher.", "Counting from the valence-band top, the study from r²SCAN's energies, in the same gap, has (+1/−1) at 4.92 eV.", "At a charge of +1, it has 4 H at 1.65 to 1.75 Å, where N had 4 H at 1.04 Å, and 3 H atoms have moved 0.7 to 0.8 Å away from the defect's site. At a charge of −1, it has 2 H at 1.36 Å, where N had 4 H at 1.04 Å (of which 2 H are now 2.82 to 3.10 Å away), and lies 1.2 Å off the site, and one H atom has moved 1.4 Å off its site.", "HSE06 often makes so wide a gap too narrow, by a few tenths of an eV or, in the widest, by over 2 eV, so levels may lie further from one edge or both than is given, and one just inside the true gap may be missed."], "on_the_method": {"known_error": "Twenty donors' levels were 0.13 eV from measured ones on average, but the eight deeper than 0.1 eV were 0.3 off and the worst 1.2."}}, "run_times": {"this_property": ["Our DFT code, r²SCAN single point (32 atoms, 24 k-points): 13 s on 4 vCPUs (AMD EPYC).", "Our DFT code, r²SCAN single point (32 atoms, 96 k-points): 8 s on 16 vCPUs (AMD EPYC).", "Our DFT code, HSE06 single point with band energies (32 atoms, 18 k-points, bands at 1 k-point): 39 s on 16 vCPUs (AMD EPYC).", "Our DFT code, r²SCAN single point with band energies (32 atoms, 48 k-points, bands at 4 k-points): 22 s on 4 vCPUs (AMD EPYC).", "Our DFT code, r²SCAN DFPT Γ-point phonons, permittivity and Born charges with their ground state (32 atoms, 24 k-points, further k-points of its own for the field's response): 57 s on 16 vCPUs (AMD EPYC).", "pydefect, finite-size charge corrections, 15 runs: 2 to 4 s each on 4 vCPUs, summing to 37 s.", "Its runs, timed or not, include those on the perfect crystal, and the semilocal search for the defect's structures."]}}